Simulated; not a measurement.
{"film": "CuAl2", "face": "θ-CuAl₂(001)", "precursor": "Cu(P(CH3)3)Cp", "co_reactants": ["AlCl3", "H2"], "abbreviations": {"CpH": "cyclopentadiene, C5H6", "Cp": "cyclopentadienyl, C5H5"}, "about": "A calculated cycle of thermal atomic layer deposition (ALD), in growth on one face of the film itself, so it says nothing of nucleation on another material. Its values are calculated, and use a measurement only where they say so. The precursor and the process may never have been tried, and volatility wasn't calculated. * marks an adsorbed species, (g) a gas and (s) a solid. Formulas show which atoms are joined, and no multiple bonds.", "caveat": "In rev-vdW-DF2's tests of this slab with Cl, CO and an adatom, a finer k-mesh than the energies' moved an energy of adsorption by up to 0.07 eV (5.8%), a wider cell (where the site was the same) by 0.02 eV (1.8%), and more held layers by 0.10 eV (8.0%), where the percentages are of those energies' mean size. The film is taken to be this form of the crystal, though it may grow in another, or be amorphous.", "series": ["Thermal ALD on θ-CuAl₂(001) with AlCl3 and then H2, in which the metal's precursor changes", "Thermal ALD on θ-CuAl₂(001) from Cu(P(CH3)3)Cp, in which the co-reactant changes", "Thermal ALD from Cu(P(CH3)3)Cp and AlCl3 and then H2, in which the film or its face changes"], "conditions": "Cu(P(CH3)3)Cp at 10 Pa for 2 s, then AlCl3 at 100 Pa for 10 s, then H2 at 100 Pa for 10 s, each followed by 5 s in vacuum. Single AlCl3 units are in equilibrium with larger molecules, which are taken to land as such units with no barrier.", "method": {"slab": "The slab was cut from the crystal at rev-vdW-DF2's lattice (a = 6.044, c = 4.870 Å), and is 7.1 Å thick, with its lowest 55% of atoms held and Al outermost. In rev-vdW-DF2 it had the lowest surface energy of 29 endings of 9 low-index faces that aren't polar, each in its smallest cell, at chemical potentials midway between those of the film's equilibria with its two neighbouring solids.", "dft": "Plane-wave PAW DFT in our DFT code. Each adsorbed fragment and each step was calculated alone on a slab about 11 to 14 Å wide. Learned potentials proposed poses and paths, and rev-vdW-DF2 gave the structures and the adsorbates' harmonic vibrations. r²SCAN+rVV10, optB88-vdW and RPBE are single points on those. optB88-vdW is close kin to rev-vdW-DF2, so their agreement shows little. RPBE has no dispersion, and can leave a molecule unbound on those structures, which acts as a false barrier to its landing, so its kinetics means little for bulky precursors.", "network": "The steps were listed by rule: the loss of each ligand, the scissions of small fragments, chosen transfers of H and of ligands, and the ways to volatile products. A step outside that list may be faster. A metal complex or silane that any of our cycles doses is taken only in the pose in which it lands, even where a step makes it on the face. Some have a form that is lower by 0.2 to about 2 eV, so such a step can be far too slow. A larger ligand breaks down only by the one or two routes that a rough search with the learned potential PET-MAD found easiest, and takes H in one order. That choice matters: for one Ru precursor, adding other cycles' carbon fragments cut the growth 7 to 600 times, and the precursor's own deposition thousands of times. The co-reactant by itself runs on all this cycle's steps, which depend on the precursor's ligands, so its own deposit, and whether growth counts as self-limited, can differ greatly between cycles on one face.", "rates": "Harmonic transition-state theory, on the adsorbates' own modes less a saddle's lowest, with those under 50 cm⁻¹ raised to that, and ideal gases with their full entropy. There's no tunnelling, and equivalent paths count once. Diffusion and a molecule's landing in its adsorbed state are assumed to have no barrier. An atom joins or leaves a solid, with no barrier, as a bare adatom. On a flat face a lone one usually lies well above the solid, so the last ligand may leave more easily at a real step or island. A metal atom can also do so with one of the face's O, as at a kink, and in a further run with one halogen. Either can give etching, which may or may not be real. Where DFT's layers of a compound film's own elements, or of Al or Zn, gather into islands, atoms also pass straight between those and the solids, which can speed etching as well as growth, though a step's values are a lone adatom's. Other atoms first have to leave theirs.", "simulation": "Our own mean-field rate equations, with 15 sites a nm² and nothing fitted to measurements, ran from the clean face for up to 100 cycles. Residues can go on building up for thousands, so even a growth that isn't marked as still changing may later fall, or stop. By-products never return, one with a metal, Si or B but no C or H leaves no faster than its vapour pressure in that functional allows (where it isn't also a reactant, and the calculated solids and 100 Pa of O2 can make it up; RPBE's is often many powers of ten above the others', and can give false etching), and the face keeps its structure. In a cycle, residues stay on top and block the face, and a solid that their chemical potentials favour is only noted. The precursor was also run by itself, on the steps that all its cycles on this face share, and once more with its metal's carbides, nitrides, oxides and phosphides free to grow and one atomic layer of the film within reach. Any carbon of its own can also become graphite, with no barrier, in a third such run, and in no other. In those three its own O, and its N except on a nitride, are crowded as its other fragments are. No other solid has a surface of its own, so the model can miss the growth of an oxide that ends a real window. The cycles ended sooner only where they repeated exactly, or were very slow to integrate. Any others are marked as still changing if their deposit varied by over 5% plus 0.005 atoms a nm² in the last 30, unless they swing. A swing's mean can depend on the time steps. The metal and each calculated compound of the film's two elements can grow, with no barrier to nucleation or to mixing, though a bare metal atom reaches a compound only through its pure solid, and one atomic layer of the earlier film can react in each cycle, or in the whole of a reactant's run by itself. Many windows rest on that depth. Bare foreign adatoms that are under 1e-20 a site name no solid, unless the face also holds islands of them, or bare carbon chains.", "crowding": "A fragment's binding weakens as in DFT's layers of it, or of one with the same two or more atoms other than H, and steeply beyond the densest, which a small cell can make too sharp for a large ligand. Any other, and NH3, is raised by the layer's spreading pressure times its van der Waals footprint, and if it's volatile by at most its binding. Any attraction in DFT's layers is left out, unless single atoms gather into islands. A gas with a calculated vapour pressure counts as volatile above 1e-4 Pa, a sharp switch that can itself start or stop the growth. Only this cycle's own layers lend their curves, so another cycle on this face may crowd the same fragment differently. A molecule that may lie on top of the layer takes almost no room, so one that evaporates slowly can pile up past a layer. A metal complex's saddle is raised as its reactants are, and any other by the mean of its two sides. There are no hydrogen bonds between unlike species, so NH3 and H2O are hindered too much. In 5678 of our rev-vdW-DF2 calculations of a fragment or a saddle in a layer of another, made after this rule was chosen, the mean rise was 0.52 eV, and 0.80 eV by this rule, whose mean error was 0.50 eV (77% of the rises' mean size). 40% of those layers were of O, CO, Cl or F, and 75% on pure metals. A full layer can jam, since a step's products need their whole size in it, which can give a false lack of growth. Growth can be very sensitive to those sizes: making one residue 7% smaller cut one cycle's a hundredfold, and giving fragments that differ only in H their own sizes, in place of one, moved some onsets by over 200 K, in several functionals alike. The model also assumes that H crowds only H, that bare metal atoms crowd only each other, that a co-reactant's own O, N, halogen, Si, B, Al or Zn species crowd only each other (but for O beside a halide or oxide precursor), and that all the rest crowd each other. In DFT's layers those groups do crowd each other. The assumption stands in for a real layer's defects and for reactions on top of it, so the groups' amounts can add up to more than a real face holds. One further run has a single group. Where a layer was calculated in two cells, and its lone fragment binds more strongly in the wider one than in the narrower, that gain is left out, as is any smaller repulsion."}, "checks_against_measurements": ["This model missed our pass mark against published processes (70% of each outcome right, and temperatures within 50 K, better than guessing their median and 75% in order). So did an earlier version, whose cases guided its changes. It ran at its own doses, on flat faces, and is fitted to no case, but wasn't built blind to any. Growth counted, self-limited or not, at any temperature that the paper tried, unless one foreign solid stayed favoured. The figures are rev-vdW-DF2's. Its new cases are too few for a pass. Of 6 processes that grew the metal, it grew it in 3, but all of those are just old cases with one more dose. In 6 that grew an oxide or a nitride, it grew no metal, but nothing else either. For 7 precursors, its temperatures of decomposition were a mean 219 K from the published ones (42% of the absolute temperature; +162 K with its sign), or 120 K (23%; +40 K) if their carbon can become graphite, against 85 K for guessing their median. Many of the published ones are only upper bounds, and one is disputed. On the old cases, which are no test of the changes, it grew the metal in 19 of the 24 that did (RPBE in 4, and rev-vdW-DF2 in 2 if every adsorbate crowds every other), and wrongly in 3 of the 11 that didn't. It was off by 78 K (16%; +58 K) in 18 lowest reported temperatures of growth, against 47 K for guessing, and by 267 K (50%; +255 K) in 8 of decomposition, or 126 K (24%; +37 K) with graphite, against 86 K. Temperatures outside 50 to 650 °C count as those ends, and without graphite 9 of the 15 precursors didn't decompose below 650 °C. Most of the processes that grew the metal burn the ligands of Ru, Rh or Ir, and none confirms the model's growth from a chloride, or of a silicide or an aluminide.", "Against the tabulated enthalpies of 26 whole reactions of 12 precursors (halides, carbonyls and RuO₄), for each molecule of precursor, the mean absolute error was 1.57 eV (47% of the mean size) in rev-vdW-DF2, 1.59 (47%) in r²SCAN+rVV10, 1.94 (57%) in optB88-vdW and 1.76 (52%) in RPBE. Every one was too far uphill in every method, so the methods' spread doesn't show this error. VASP repeated three of them in all but RPBE, and was a further 0.05 to 0.36 eV uphill (2% to 13% of the error). In rev-vdW-DF2, 93 differences between them of over 0.3 eV (5.1 on average) were 15% off, and 95% had the right sign. So rev-vdW-DF2 missed our pass mark (0.5 eV and 15%). For 3 that burn two precursors' ligands, the mean absolute error was 5.53 eV (8.9% of the mean size) in rev-vdW-DF2, 4.46 (7.1%) in r²SCAN+rVV10, 5.67 (9.1%) in optB88-vdW and 4.88 (7.8%) in RPBE. So rev-vdW-DF2 missed our pass mark (the same).", "Against 15 barriers of small molecules on Ru, Rh, Ir and NiAl, derived from measurements (three are those of functionals that match molecular beams, one of them RPBE), the mean absolute error was 0.41 eV (46% of the mean size) in rev-vdW-DF2, 0.50 (55%) in r²SCAN+rVV10, 0.35 (39%) in optB88-vdW and 0.16 (18%) in RPBE. On average rev-vdW-DF2 put the 7 from the gas 0.56 eV (77%) too low, the 5 splittings on the surface 0.29 eV (31%) too low and the 3 recombinations 0.28 eV (22%) too high. In rev-vdW-DF2, 29 differences between them of over 0.2 eV (0.87 on average) were 58% off, and 86% had the right sign. So rev-vdW-DF2 missed our pass mark (0.2 eV and 25%, with differences under 50% off and 85% right in sign). RPBE met it. Trends between faces are barely tested. No measured case had a halogen, a precursor or a large ligand, or was on Mo or a silicide.", "Against 9 binding energies of H, O and small molecules on Ru, Rh and Ir, derived from measurements, the mean absolute error was 0.33 eV (29% of the mean size) in rev-vdW-DF2, 0.49 (43%) in r²SCAN+rVV10, 0.33 (29%) in optB88-vdW and 0.29 (25%) in RPBE. In rev-vdW-DF2, all of them were too strong. RPBE's error is mostly that of NH₃ and two alkanes, which it binds too weakly or not at all. In rev-vdW-DF2, 7 differences between them of over 0.2 eV (0.61 on average) were 25% off, and 100% had the right sign. So rev-vdW-DF2 missed our pass mark (0.2 eV and 25%, with differences under 50% off and 85% right in sign). Trends between faces are barely tested. No measured case had a halogen, a precursor or a large ligand, or was on Mo or a compound."], "this_network": {"fragments": 72, "steps": {"with a saddle": 86, "with no saddle on their lowest proposed path": 4, "with an estimated top": 2, "dropped, since a fragment of theirs falls apart by itself": 1}, "layers": 14}, "how_steps_are_given": "Each functional's list is the reaction energy and the barrier (electronic, in eV), and log10 of the rate constant per second at 200, 300 and 400 °C. All are for the bare face, and count from reactants that lie apart, so crowding changes them. A rate is the constant times each reactant's coverage, and a landing's is for one site at its dose's pressure. The bonds and the prefactor are rev-vdW-DF2's, and the prefactor goes with the electronic barrier at 300 °C. The lists of fastest steps rank only scissions, chosen transfers and desorption, and not additions or most other reverse steps, which may be faster.", "cycle": {"simulation": "rev-vdW-DF2's at 400 °C", "outcome": "self-limited growth, off the film's composition, with solid C favoured", "its last cycle's balance for each Cu atom, to two figures, without traces but with side reactions, which an endless supply of gas can make huge": "Cu(P(CH3)3)Cp(g) + 2.5 AlCl3(g) + 2.7 H2(g) → Cu(s) + 0.13 AlHCl2(g) + 2.4 AlCl(g) + 0.37 CpH(g) + P(CH3)3(g) + 1.6 C2H2(g) + 4.9 HCl(g)", "route": "One closed route along that cycle's net flows, for one unit of Cu. Others run beside it, so its net reaction needn't be the balance. On balance this route takes up no AlCl3 and H2.", "net": {"reaction": "Cu(P(CH3)3)Cp(g) → Cu(s) + P(CH3)3(g) + 5/2 C2H2(g)", "electronic energy, and free energy at 200, 300 and 400 °C with each gas at 1 bar, in eV": {"rev-vdW-DF2": [4.9, 2.78, 2.39, 2.0], "r²SCAN+rVV10": [5.2, 3.07, 2.68, 2.29], "optB88-vdW": [4.72, 2.6, 2.21, 1.82], "RPBE": [4.47, 2.35, 1.96, 1.57]}, "agreement": "The functionals agree on the sign at 300 °C, where they differ by up to 0.72 eV, or 31% of its mean size.", "by_other_methods": {"about": "Enthalpy at 298 K, partly from measurement. The gases and the solid's free atoms are in each method, in Gaussians, with rev-vdW-DF2's vibrations. The atoms condense by their elements' measured enthalpies of sublimation (CRC Handbook, 2000), and a compound forms from its elements in rev-vdW-DF2. It has no spin–orbit coupling, whose lowering of a heavy atom would put deposition further downhill. No rate or simulation uses it. Against the tabulated enthalpies of 12 reductions of gaseous halides and oxides by H₂, the mean absolute error was 0.46 eV (20% of the mean size) in ωB97M-V, 0.55 (23%) in ωB97M(2) and 0.35 (15%) in CCSD(T). So ωB97M-V missed our pass mark (0.5 eV and 15%). On the 26 reactions by which the slabs' methods were checked, the mean absolute error was 0.72 eV (21% of the mean size) in ωB97M-V, 0.85 (25%) in ωB97M(2) and 0.32 (9.4%) in CCSD(T). On the 3 that burn ligands, the mean absolute error was 1.68 eV (2.7% of the mean size) in ωB97M-V, 1.68 (2.7%) in ωB97M(2) and 0.32 (2.1%) in CCSD(T) (on the 1 that gave a value). No scored case had Rh or Ir.", "enthalpy_at_25_°C_eV": {"CCSD(T)": 4.81, "ωB97M-V": 4.51, "ωB97M(2)": 4.96}}}, "doses": [{"dose": "Cu(P(CH3)3)Cp", "sum": "Cu(P(CH3)3)Cp(g) + CH* → Cu(s) + P(CH3)3(g) + cyclo[CCCHCHCH]* + 1/2 C2H2(g) + H2(g)", "steps": [{"step": "Cu(P(CH3)3)Cp(g) → Cu(P(CH3)3)(Cp)*", "rev-vdW-DF2": [-1.77, 0.0, 3.8, 3.7, 3.7], "r²SCAN+rVV10": [-1.78, 0.0, 3.8, 3.7, 3.7], "optB88-vdW": [-1.93, 0.0, 3.8, 3.7, 3.7], "RPBE": [-0.47, 0.0, 3.2, 2.5, 2.0]}, {"step": "Cu(P(CH3)3)(Cp)* → Cu(P(CH3)3)* + (Cp)*", "rev-vdW-DF2": [-0.89, 0.04, 12.1, 12.2, 12.2], "r²SCAN+rVV10": [-0.95, 0.06, 11.9, 12.0, 12.1], "optB88-vdW": [-0.81, 0.03, 12.2, 12.2, 12.3], "RPBE": [-1.02, 0.01, 12.4, 12.4, 12.4], "bonds_at_the_saddle": "Cu–C 2.60 Å", "log10_prefactor": 12.5}, {"step": "Cu(P(CH3)3)* → Cu* + P(CH3)3*", "rev-vdW-DF2": [0.51, 0.77, 4.7, 6.0, 7.0], "r²SCAN+rVV10": [0.49, 0.94, 2.9, 4.6, 5.8], "optB88-vdW": [0.45, 0.74, 5.0, 6.3, 7.3], "RPBE": [0.7, 0.92, 3.0, 4.7, 5.9], "bonds_at_the_saddle": "Cu–P 2.78 Å", "log10_prefactor": 12.8}, {"step": "(Cp)* → cyclo[CCHCHCHCH]* + H*", "rev-vdW-DF2": [0.01, 1.34, -0.6, 1.6, 3.1], "r²SCAN+rVV10": [-0.12, 1.23, 0.6, 2.6, 4.0], "optB88-vdW": [-0.06, 1.34, -0.6, 1.6, 3.1], "RPBE": [0.08, 1.53, -2.6, -0.1, 1.7], "bonds_at_the_saddle": "C–H 1.56 Å", "log10_prefactor": 13.4}, {"step": "cyclo[CCHCHCHCH]* → cyclo[CCCHCHCH]* + H*", "rev-vdW-DF2": [0.32, 1.33, 0.8, 3.0, 4.6], "r²SCAN+rVV10": [0.48, 1.56, -1.7, 0.9, 2.8], "optB88-vdW": [0.19, 1.24, 1.8, 3.8, 5.2], "RPBE": [0.36, 1.26, 1.5, 3.6, 5.0], "bonds_at_the_saddle": "C–H 1.60 Å", "log10_prefactor": 14.7}, {"step": "P(CH3)3* → P(CH3)3(g)", "rev-vdW-DF2": [1.19, 1.19, 4.4, 6.4, 7.7], "r²SCAN+rVV10": [1.32, 1.32, 3.0, 5.2, 6.8], "optB88-vdW": [1.22, 1.22, 4.0, 6.1, 7.5], "RPBE": [0.5, 0.5, 11.8, 12.5, 12.9], "log10_prefactor": 16.8}, {"step": "2 CH* → C2H2*", "times": "1/2", "rev-vdW-DF2": [0.8, 2.03, -8.3, -4.6, -1.9], "r²SCAN+rVV10": [0.84, 2.12, -9.4, -5.4, -2.6], "optB88-vdW": [0.92, 2.1, -9.1, -5.2, -2.5], "RPBE": [0.84, 2.18, -10.0, -5.9, -3.1], "bonds_at_the_saddle": "C–C 2.19 Å", "log10_prefactor": 13.3}, {"step": "C2H2* → C2H2(g)", "times": "1/2", "rev-vdW-DF2": [2.22, 2.22, -6.4, -2.4, 0.4], "r²SCAN+rVV10": [2.47, 2.47, -9.0, -4.6, -1.4], "optB88-vdW": [2.25, 2.25, -6.7, -2.6, 0.3], "RPBE": [1.73, 1.73, -1.2, 1.9, 4.1], "log10_prefactor": 17.2}, {"step": "2 H* → H2*", "rev-vdW-DF2": [0.13, 0.76, 5.3, 6.6, 7.6], "r²SCAN+rVV10": [0.1, 0.66, 6.5, 7.6, 8.4], "optB88-vdW": [0.22, 0.9, 3.9, 5.5, 6.6], "RPBE": [0.07, 0.81, 4.8, 6.2, 7.2], "bonds_at_the_saddle": "H–H 1.10 Å", "log10_prefactor": 13.3}, {"step": "H2* → H2(g)", "rev-vdW-DF2": [0.05, 0.05, 11.3, 11.2, 11.2], "r²SCAN+rVV10": [0.05, 0.05, 11.3, 11.3, 11.2], "optB88-vdW": [0.06, 0.06, 11.2, 11.1, 11.1], "RPBE": [-0.01, 0.0, 12.0, 11.8, 11.6], "log10_prefactor": 11.7}, {"step": "Cu* → Cu(s)", "reaction_energy_eV": {"rev-vdW-DF2": -0.4, "r²SCAN+rVV10": -0.4, "optB88-vdW": -0.36, "RPBE": -0.32}}]}, {"dose": "H2", "sum": "cyclo[CCCHCHCH]* + H2(g) → 2 C2H2(g) + CH*", "steps": [{"step": "cyclo[CCCHCHCH]* → CHCHCHCC*", "rev-vdW-DF2": [0.75, 1.67, -3.9, -0.9, 1.2], "r²SCAN+rVV10": [0.65, 1.75, -4.7, -1.5, 0.7], "optB88-vdW": [0.74, 1.6, -3.1, -0.3, 1.8], "RPBE": [0.97, 1.7, -4.2, -1.1, 1.0], "bonds_at_the_saddle": "C–C 2.36 Å", "log10_prefactor": 13.8}, {"step": "CHCHCHCC* → CHCHCH* + C2*", "rev-vdW-DF2": [0.32, 0.98, 3.4, 5.1, 6.4], "r²SCAN+rVV10": [0.49, 1.0, 3.1, 4.9, 6.2], "optB88-vdW": [0.16, 0.89, 4.3, 5.9, 7.0], "RPBE": [0.16, 0.94, 3.8, 5.5, 6.7], "bonds_at_the_saddle": "C–C 2.44 Å", "log10_prefactor": 13.7}, {"step": "CHCHCH* → C2H2* + CH*", "rev-vdW-DF2": [0.09, 1.59, -3.3, -0.5, 1.5], "r²SCAN+rVV10": [-0.09, 1.55, -2.9, -0.1, 1.8], "optB88-vdW": [0.07, 1.61, -3.5, -0.6, 1.4], "RPBE": [0.09, 1.75, -5.0, -1.9, 0.3], "bonds_at_the_saddle": "C–C 2.13 Å", "log10_prefactor": 13.5}, {"step": "H2(g) → H2*", "rev-vdW-DF2": [-0.05, 0.0, 5.8, 5.7, 5.7], "r²SCAN+rVV10": [-0.05, 0.0, 5.8, 5.7, 5.7], "optB88-vdW": [-0.06, 0.0, 5.8, 5.7, 5.7], "RPBE": [0.01, 0.01, 5.8, 5.7, 5.7]}, {"step": "H2* → 2 H*", "rev-vdW-DF2": [-0.13, 0.63, 3.9, 4.9, 5.5], "r²SCAN+rVV10": [-0.1, 0.56, 4.7, 5.5, 6.0], "optB88-vdW": [-0.22, 0.68, 3.5, 4.5, 5.2], "RPBE": [-0.07, 0.73, 2.8, 4.0, 4.7], "bonds_at_the_saddle": "H–H 1.10 Å", "log10_prefactor": 10.4}, {"step": "C2H2* → C2H2(g)", "times": "2", "values": "as above"}, {"step": "C2* + H* → CHC*", "rev-vdW-DF2": [-0.29, 0.58, 7.1, 8.2, 8.9], "r²SCAN+rVV10": [-0.36, 0.48, 8.1, 9.0, 9.7], "optB88-vdW": [-0.25, 0.53, 7.6, 8.6, 9.3], "RPBE": [-0.44, 0.5, 7.9, 8.8, 9.5], "bonds_at_the_saddle": "C–H 1.76 Å", "log10_prefactor": 13.3}, {"step": "CHC* + H* → CH2C*", "rev-vdW-DF2": [-0.86, 0.57, 7.2, 8.2, 9.0], "r²SCAN+rVV10": [-1.06, 0.55, 7.4, 8.4, 9.1], "optB88-vdW": [-0.76, 0.6, 6.8, 8.0, 8.7], "RPBE": [-0.89, 0.61, 6.8, 7.9, 8.7], "bonds_at_the_saddle": "C–H 1.79 Å", "log10_prefactor": 13.2}, {"step": "CH2C* + H* → CH2CH*", "rev-vdW-DF2": [-0.88, 0.35, 9.3, 9.9, 10.3], "r²SCAN+rVV10": [-0.95, 0.4, 8.9, 9.5, 10.0], "optB88-vdW": [-0.83, 0.39, 8.9, 9.6, 10.0], "RPBE": [-0.86, 0.4, 8.8, 9.5, 10.0], "bonds_at_the_saddle": "C–H 1.71 Å", "log10_prefactor": 13.0}, {"step": "CH2CH* → C2H2* + H*", "rev-vdW-DF2": [0.85, 1.22, 1.7, 3.7, 5.2], "r²SCAN+rVV10": [0.89, 1.33, 0.5, 2.7, 4.3], "optB88-vdW": [0.81, 1.17, 2.2, 4.2, 5.6], "RPBE": [0.85, 1.26, 1.3, 3.4, 4.9], "bonds_at_the_saddle": "C–H 1.82 Å", "log10_prefactor": 14.4}]}]}, "competing_reactions": {"fastest_steps_of_each_reactant_and_ligand": {"Cu(P(CH3)3)(Cp)*": [{"step": "Cu(P(CH3)3)(Cp)* → Cu(P(CH3)3)* + (Cp)*", "values": "as above"}, {"step": "Cu(P(CH3)3)(Cp)* + H* → Cu(P(CH3)3)* + CpH*", "note": "Its top isn't a converged saddle, but is held where a learned potential's was.", "rev-vdW-DF2": [-1.32, 9.2, 9.6, 9.9], "r²SCAN+rVV10": [-1.59, 0.09, 10.5, 10.7, 10.8], "optB88-vdW": [-1.19, 0.26, 8.7, 9.2, 9.6], "RPBE": [-1.36, 0.32, 8.1, 8.7, 9.1], "log10_prefactor": 11.5}, {"step": "Cu(P(CH3)3)(Cp)* → Cu(Cp)* + P(CH3)3*", "rev-vdW-DF2": [-0.46, 0.35, 8.8, 9.5, 9.9], "r²SCAN+rVV10": [-0.61, 0.39, 8.4, 9.1, 9.7], "optB88-vdW": [-0.39, 0.36, 8.8, 9.5, 9.9], "RPBE": [-0.67, 0.41, 8.2, 9.0, 9.5], "bonds_at_the_saddle": "Cu–P 2.76 Å", "log10_prefactor": 12.6}, {"step": "Cu(P(CH3)3)(Cp)* → Cu(P(CH3)3)Cp(g)", "rev-vdW-DF2": [1.77, 1.77, -0.3, 2.9, 5.1], "r²SCAN+rVV10": [1.78, 1.78, -0.4, 2.7, 4.9], "optB88-vdW": [1.93, 1.93, -2.0, 1.4, 3.8], "RPBE": [0.47, 0.47, 13.0, 13.1, 13.1], "log10_prefactor": 18.4}], "AlCl3*": [{"step": "AlCl3* → AlCl2* + Cl*", "rev-vdW-DF2": [0.07, 0.28, 10.0, 10.5, 10.9], "r²SCAN+rVV10": [0.07, 0.33, 9.4, 10.0, 10.5], "optB88-vdW": [0.01, 0.28, 10.0, 10.5, 10.8], "RPBE": [0.0, 0.26, 10.2, 10.7, 11.0], "bonds_at_the_saddle": "Al–Cl 3.22 Å", "log10_prefactor": 13.0}, {"step": "AlCl3* → AlCl3(g)", "rev-vdW-DF2": [1.83, 1.83, -2.4, 0.8, 3.0], "r²SCAN+rVV10": [1.8, 1.8, -2.2, 1.0, 3.2], "optB88-vdW": [1.92, 1.92, -3.5, -0.1, 2.3], "RPBE": [1.13, 1.13, 5.0, 6.9, 8.2], "log10_prefactor": 16.9}], "H2*": [{"step": "H2* → H2(g)", "values": "as above"}, {"step": "H2* → 2 H*", "values": "as above"}], "P(CH3)3*": [{"step": "P(CH3)3* → P(CH3)3(g)", "values": "as above"}, {"step": "P(CH3)3* → P(CH3)2* + CH3*", "rev-vdW-DF2": [-0.2, 1.59, -3.1, -0.2, 1.8], "r²SCAN+rVV10": [-0.12, 1.73, -4.5, -1.4, 0.8], "optB88-vdW": [-0.27, 1.61, -3.3, -0.4, 1.7], "RPBE": [-0.29, 1.74, -4.6, -1.4, 0.8], "bonds_at_the_saddle": "C–P 2.37 Å", "log10_prefactor": 13.8}], "(Cp)*": [{"step": "(Cp)* → cyclo[CCHCHCHCH]* + H*", "values": "as above"}, {"step": "(Cp)* → CHCHCHCHCH*", "rev-vdW-DF2": [0.06, 1.49, -2.7, -0.2, 1.7], "r²SCAN+rVV10": [-0.14, 1.49, -2.7, -0.1, 1.7], "optB88-vdW": [-0.01, 1.4, -1.8, 0.6, 2.3], "RPBE": [0.31, 1.61, -4.0, -1.2, 0.8], "bonds_at_the_saddle": "C–C 2.34 Å", "log10_prefactor": 12.9}]}, "the_precursor_alone": {"about": "One dose and purge of the precursor on the clean face at 400 °C, in rev-vdW-DF2's simulation.", "gases_given_off_less_taken_up_per_nm2": {"Cu(P(CH3)3)Cp(g)": -18, "P(CH3)3(g)": 18, "AlCp(g)": 10, "CpH(g)": 5.4, "H2(g)": 0.18, "C2H2(g)": 0.17}, "left_on_each_nm2": {"Cu*": 7.0, "cyclo[CCCHCHCH]*": 2.8, "C*": 0.098}, "one_of_its_routes": "Cu(P(CH3)3)Cp(g) → Cu(s) + 2/3 CpH(g) + P(CH3)3(g) + 1/3 cyclo[CCCHCHCH]*", "steps": [{"step": "Cu(P(CH3)3)Cp(g) → Cu(P(CH3)3)(Cp)*", "values": "as above"}, {"step": "Cu(P(CH3)3)(Cp)* → Cu(P(CH3)3)* + (Cp)*", "values": "as above"}, {"step": "Cu(P(CH3)3)* → Cu* + P(CH3)3*", "values": "as above"}, {"step": "(Cp)* → cyclo[CCHCHCHCH]* + H*", "times": "1/3", "values": "as above"}, {"step": "cyclo[CCHCHCHCH]* → cyclo[CCCHCHCH]* + H*", "times": "1/3", "values": "as above"}, {"step": "(Cp)* + H* → CpH*", "times": "2/3", "rev-vdW-DF2": [-0.42, 0.64, 5.4, 6.5, 7.3], "r²SCAN+rVV10": [-0.64, 0.68, 5.0, 6.2, 7.0], "optB88-vdW": [-0.39, 0.67, 5.1, 6.3, 7.1], "RPBE": [-0.34, 0.7, 4.8, 6.0, 6.8], "bonds_at_the_saddle": "C–H 1.63 Å", "log10_prefactor": 12.2}, {"step": "CpH* → CpH(g)", "times": "2/3", "rev-vdW-DF2": [1.52, 1.52, 2.3, 5.0, 6.9], "r²SCAN+rVV10": [1.73, 1.73, 0.1, 3.2, 5.3], "optB88-vdW": [1.57, 1.57, 1.8, 4.6, 6.5], "RPBE": [0.62, 0.62, 12.0, 13.0, 13.1], "log10_prefactor": 18.4}, {"step": "P(CH3)3* → P(CH3)3(g)", "values": "as above"}, {"step": "Cu* → Cu(s)", "values": "as above"}]}, "by_thermodynamics": {"about": "Each reactant's most favourable overall reaction by itself or with the film, whatever its rate, among the calculated solids and this network's gases, by rev-vdW-DF2's free energy at 300 °C.", "Cu(P(CH3)3)Cp": {"reaction": "38/3 CuAl2(s) + Cu(P(CH3)3)Cp(g) → 8/3 Al4C3(s) + 41/3 CuAl(s) + AlP(s) + 7 H2(g)", "electronic energy, and free energy at 200, 300 and 400 °C with each gas at 1 bar, in eV": {"rev-vdW-DF2": [-4.44, -8.19, -8.65, -9.12], "r²SCAN+rVV10": [-5.61, -9.37, -9.83, -10.3], "optB88-vdW": [-6.18, -9.93, -10.39, -10.86], "RPBE": [-0.82, -4.57, -5.03, -5.5]}, "agreement": "The functionals agree on the sign at 300 °C, where they differ by up to 5.36 eV, or 63% of its mean size."}, "AlCl3": {"reaction": "AlCl3(g) → 1/2 [AlCl3]2(g)", "electronic energy, and free energy at 200, 300 and 400 °C with each gas at 1 bar, in eV": {"rev-vdW-DF2": [-0.63, -0.22, -0.14, -0.06], "r²SCAN+rVV10": [-0.72, -0.3, -0.23, -0.15], "optB88-vdW": [-0.65, -0.24, -0.16, -0.08], "RPBE": [-0.46, -0.05, 0.03, 0.11]}, "agreement": "The functionals disagree on the sign at 300 °C, where they differ by up to 0.26 eV, or 186% of its mean size."}, "H2": "none"}, "decomposition_in_the_gas": {"method": "Single points in Gaussian bases in our DFT code, on PBE0-D3(BJ) structures, for the single steps that a search with the learned potential OrbMol-v2 found likeliest. Saddles have transition-state theory's rates, and bonds that break without one a ceiling, from rejoining at every collision. The rates are for 10 Pa of the vapour in 100 Pa of N2, and are forward ones alone, so less is lost where the products rejoin. Surfaces, chains and routes of several steps aren't counted, and can be far faster. Against 5 measured rates of silanes' and aluminium alkyls' eliminations at high pressure, the rates were off by a mean factor of 18.1 in ωB97M-V, 19.8 in PBE0-D3(BJ) and 86.0 in r²SCAN-D4. As free-energy barriers, in ωB97M-V, 8 differences between them of over 0.2 eV (0.68 on average) were 29% off, and 100% had the right sign. So ωB97M-V missed our pass mark (tenfold, with differences under 50% off and 85% right in sign). No transition metal's rate was checked, nor the slowing at low pressure. These rates aren't in the simulation.", "Cu(P(CH3)3)Cp": {"fastest_at_400_°C": "Cu(P(CH3)3)Cp → CuCp + P(CH3)3", "doubts": ["Some of these results are doubtful; see the notes after them."], "log10 of a ceiling on the calculated channels' forward rate per second at 200, 300 and 400 °C": {"ωB97M-V": [-5.2, -1.2, 1.6], "PBE0-D3(BJ)": [-7.0, -2.7, 0.3], "r²SCAN-D4": [-10.7, -5.7, -2.3], "ωB97M(2)": [-9.4, -4.7, -1.4], "CCSD(T)": [-8.1, -3.6, -0.4]}, "notes_on_the_results": {"doubts": ["ωB97M-V's energy of Cu(P(CH3)3)Cp → CuCp + P(CH3)3 is 26 kJ/mol below CCSD(T)'s 240 (both electronic), so the main value is unsure."]}}, "AlCl3": {"fastest_at_400_°C": "AlCl3 → AlCl2 + Cl", "log10 of a ceiling on the calculated channels' forward rate per second at 200, 300 and 400 °C": {"ωB97M-V": [-40.4, -30.4, -24.0], "PBE0-D3(BJ)": [-38.6, -28.8, -22.6], "r²SCAN-D4": [-38.8, -29.1, -22.9], "ωB97M(2)": [-39.3, -29.6, -23.4], "CCSD(T)": [-39.3, -29.6, -23.4]}, "notes_on_the_results": {"doubts": ["The splitting of Al2Cl6 isn't counted as decomposition. In ωB97M-V, 0.134% of the formula units in 10 Pa are single AlCl3 at 100 °C, and 99.8% at 400 °C. The total lacks their reactions with each other, and the oligomers' own channels."]}}, "H2": {"fastest_at_400_°C": "H2 → 2 H", "log10 of a ceiling on the calculated channels' forward rate per second at 200, 300 and 400 °C": {"ωB97M-V": [-39.8, -31.6, -25.8], "PBE0-D3(BJ)": [-38.0, -30.1, -24.5], "r²SCAN-D4": [-39.4, -31.3, -25.6], "ωB97M(2)": [-39.8, -31.6, -25.8], "CCSD(T)": [-40.2, -31.9, -26.1]}}}}, "simulated_growth": {"about": "Simulated every 25 °C. Growth is the metal's atoms a nm² in the last cycle, and counts from 0.15. It's unlimited, as in chemical vapour deposition, if it's over 30 or if a dose of the precursor by itself still deposits over a quarter as much after 200 to 1,900 s of it, on the shared steps, which lack any traps or routes that this cycle's add. That deposit may then still be changing, by tenfold or more. What one reactant deposits otherwise is named at about that share, and etching is a net loss of the metal. Such rates assume an endless supply of gas. Self-limited growth needn't be saturated, since the cycle may clear the residues that stop a reactant by itself. A window is where growth is self-limited, the metal's share of the deposit is within 9 at.% of the film's, the precursor doesn't go on depositing with its residues, and no foreign solid is named. One is named only if it's favoured at the end of every dose (in unlimited growth, of the precursor's), among the elements and the incomplete set of compounds, nearly all binary, that were calculated. The face also has to hold over one atom a nm² of each of its foreign elements, even if only in whole ligands, so a solid may be favoured within a window too. Of several, the one that gains most for each of its atoms is named, though another may be more stable. All four functionals put every checked deposition from a halide, a carbonyl or RuO4 too far uphill, by about half of its enthalpy's mean size, so a lack of growth, or etching, may be false even where they agree.", "doubt": "As the precursor lands, a ligand already lets go of much of its hold on the metal, so its binding includes that, and its first barriers aren't those of the whole molecule. Whether a search finds such a form is partly chance, and can make similar precursors' binding differ by over 2 eV. The precursor's carbon has no sink in the model's main runs, so any that stays shuts the face, and limits the growth by assumption. A lack of deposition by the precursor alone, or a window's upper end, is therefore no sign that it's stable. In the other limit, if its carbon can also become graphite with no barrier, which may be too easy, the precursor alone first goes on depositing at 325 °C in rev-vdW-DF2. Only bare C atoms and chains become graphite, so any other fragments can jam the face, and delay that by over 100 K. No calculated solid limits how fast AlHCl2 can leave, so that volatility is assumed. Near or below the simulated amounts of Cu* and Cl*, DFT's layers rebuild the face or react, so their saturation is unsure, and a real face may go on reacting.", "rev-vdW-DF2": {"outcomes": {"50 °C": "no growth of CuAl2", "75 °C": "no growth of CuAl2, with solid C favoured", "100 °C": "self-limited growth, off the film's composition, with solid C favoured", "125 to 375 °C": "no growth of CuAl2, with solid C favoured", "400 to 600 °C": "self-limited growth, off the film's composition, with solid C favoured", "625 °C": "self-limited growth, off the film's composition", "650 °C": "etching"}, "°C": [100, 150, 200, 250, 300, 350, 400], "Cu in a cycle": [0.25, 0.051, 0.005, 0, 0.015, 0.064, 0.38], "Al in a cycle": [0, 0, 0, 0, 0, 0, 0], "Cu from the precursor alone, with no sink for its carbon": [0, 0.0062, 0, 0, 0.012, 0, 0], "Cu from the precursor alone, if its residues can form solids, and its carbon graphite, with no barrier": [0, 0.0062, 0, 0.019, 0.12, 1.6, 8.0], "still_changing_in_the_last_cycle": "50 and 100 to 125 °C", "earlier_cycles_that_did_grow_where_the_last_doesn't,_if_ten_or_more": {"125 °C": 56, "150 °C": 17}, "C left in broken ligands by its first dose": [0.013, 0.86, 8.3, 14, 14, 14, 14], "at_75_°C_where_the_cycles_give_no_growth": {"left_on_each_nm2": {"Cl*": 7.1, "Cu*": 5.1, "(Cp)*": 2.6, "CpH*": 0.068}, "most_limiting_step": "H2* → 2 H*, in the dose and purge of H2. Its barrier on the bare face is 0.63 eV. Made ten times faster both ways, it raises the growth a few cycles later from 0.13 to 0.72, the most of 12 tried that pile up no residue. Over the last 20 of 200 more cycles the mean growth is 0.67 with that haste, and 0.093 without."}}, "r²SCAN+rVV10": {"outcomes": {"50 °C": "self-limited growth, off the film's composition", "75 °C": "self-limited growth, off the film's composition, with solid C favoured", "100 to 350 °C": "no growth of CuAl2, with solid C favoured", "375 to 650 °C": "self-limited growth, off the film's composition, with solid C favoured"}, "°C": [100, 150, 200, 250, 300, 350, 400], "Cu in a cycle": [0.0089, 0, 0.015, 0, 0.0065, 0.14, 0.53], "Al in a cycle": [0, 0, -0.0056, 0, 0, 0, 0.0054], "Cu from the precursor alone, with no sink for its carbon": [0.022, 0, 0, 0, 0.026, 0.014, 0], "Cu from the precursor alone, if its residues can form solids, and its carbon graphite, with no barrier": [0.022, 0, 0, 0.016, 0.015, 0.25, 2.0], "still_changing_in_the_last_cycle": "75 to 100 and 250 °C", "earlier_cycles_that_did_grow_where_the_last_doesn't,_if_ten_or_more": {"100 °C": 38, "250 °C": 25, "275 °C": 31, "300 °C": 21, "325 °C": 22, "350 °C": 13}, "C left in broken ligands by its first dose": [0.34, 10, 14, 14, 14, 14, 14]}, "optB88-vdW": {"outcomes": {"50 °C": "no growth of CuAl2", "75 to 325 °C": "no growth of CuAl2, with solid C favoured", "350 to 625 °C": "self-limited growth, off the film's composition, with solid C favoured", "650 °C": "etching, with solid C favoured"}, "°C": [100, 150, 200, 250, 300, 350, 400], "Cu in a cycle": [0.13, 0.028, 0.042, 0.043, 0.045, 0.35, 1.3], "Al in a cycle": [0, 0, 0, 0, 0, 0, 0], "Cu from the precursor alone, with no sink for its carbon": [0.0053, 0, 0.0095, 0.021, 0, 0, 0], "Cu from the precursor alone, if its residues can form solids, and its carbon graphite, with no barrier": [0.0053, 0, 0.012, 0.019, 0.012, 1.6, 10], "still_changing_in_the_last_cycle": "75 and 125 °C", "earlier_cycles_that_did_grow_where_the_last_doesn't,_if_ten_or_more": {"50 °C": 38, "75 °C": 46, "100 °C": 16, "125 °C": 42, "150 °C": 11, "300 °C": 12, "325 °C": 35}, "C left in broken ligands by its first dose": [0.014, 0.92, 8.8, 14, 14, 14, 16], "at_325_°C_where_the_cycles_give_no_growth": {"left_on_each_nm2": {"Cu*": 9.1, "Cl*": 8.4, "cyclo[CCCHCHCH]*": 3.8, "CHCHCH*": 0.27}, "most_limiting_step": "CHCHCH* → C2H2* + CH*, in the dose and purge of H2. Its barrier on the bare face is 1.61 eV. Made ten times faster both ways, it raises the growth a few cycles later from 0.11 to 0.19, the most of 19 tried that pile up no residue. Over the last 20 of 200 more cycles the mean growth is 0.33 with that haste, and 0.11 without."}}, "RPBE": {"outcomes": {"50 to 100 °C": "no growth of CuAl2", "125 to 200 °C": "no growth of CuAl2, with solid C favoured", "225 °C": "self-limited growth, off the film's composition, with solid C favoured", "250 to 400 °C": "no growth of CuAl2, with solid C favoured", "425 °C": "self-limited growth, off the film's composition, with solid C favoured", "450 °C": "no growth of CuAl2, with solid C favoured", "475 °C": "etching, with solid C favoured", "500 to 525 °C": "etching, with solid C favoured; a dose converts or removes nearly all of the main solid within reach, so the amounts may depend on that assumed depth", "550 to 650 °C": "etching; a dose converts or removes nearly all of the main solid within reach, so the amounts may depend on that assumed depth"}, "°C": [100, 150, 200, 250, 300, 350, 400], "Cu in a cycle": [0.0051, 0.057, 0.14, 0.055, 0, 0.023, 0.12], "Al in a cycle": [0, -0.012, 0, 0, 0, 0, 0], "Cu from the precursor alone, with no sink for its carbon": [-0.032, 0, 0.012, 0.024, 0.0062, 0, 0.007], "Cu from the precursor alone, if its residues can form solids, and its carbon graphite, with no barrier": [-0.032, 0, 0.012, 0.025, 0.026, 0.026, 0.27], "still_changing_in_the_last_cycle": "175 and 225 to 275 °C", "earlier_cycles_that_did_grow_where_the_last_doesn't,_if_ten_or_more": {"175 °C": 66, "200 °C": 58, "250 °C": 52, "275 °C": 26, "300 °C": 13, "325 °C": 10}, "C left in broken ligands by its first dose": [0, 0, 0.1, 1.8, 5.8, 7.1, 7.3], "at_200_°C_where_the_cycles_give_no_growth": {"left_on_each_nm2": {"Cu*": 11, "Cl*": 5.5, "Cu(Cp)*": 1.5, "cyclo[CCCHCHCH]*": 0.88}, "most_limiting_step": "H2* → 2 H*, in the dose and purge of H2. Its barrier on the bare face is 0.73 eV. Made ten times faster both ways, it raises the growth a few cycles later from 0.14 to 1.1, the most of 7 tried that pile up no residue. Over the last 20 of 200 more cycles the mean growth is 0.73 with that haste, and 0.14 without."}}, "rev-vdW-DF2, if every adsorbate crowds every other": {"50 to 150 °C": "no growth of CuAl2", "175 to 375 °C": "no growth of CuAl2, with solid C favoured", "400 to 575 °C": "self-limited growth, off the film's composition, with solid C favoured", "600 to 625 °C": "self-limited growth, off the film's composition", "650 °C": "etching"}, "rev-vdW-DF2, if a metal atom can join or leave the film with one halogen, as at a kink": {"50 °C": "no growth of CuAl2", "75 °C": "no growth of CuAl2, with solid C favoured", "100 °C": "self-limited growth, off the film's composition, with solid C favoured", "125 to 375 °C": "no growth of CuAl2, with solid C favoured", "400 to 600 °C": "self-limited growth, off the film's composition, with solid C favoured", "625 °C": "self-limited growth, off the film's composition", "650 °C": "etching"}}, "one_simulated_cycle": {"about": "Cycle 21 of rev-vdW-DF2's simulation at 400 °C, on each nm². Only the largest amounts are given.", "doses": [{"dose": "Cu(P(CH3)3)Cp", "gases_given_off_less_taken_up": {"Cu(P(CH3)3)Cp(g)": -0.38, "P(CH3)3(g)": 0.38, "C2H2(g)": 0.26, "H2(g)": 0.16, "CpH(g)": 0.13, "HCl(g)": 0.011}, "left_after_its_purge": {"Cu*": 7.0, "Cl*": 5.1, "cyclo[CCCHCHCH]*": 2.7, "CH*": 0.14, "C*": 0.06}, "change_in_solids": {"Cu(s)": 0.38}}, {"dose": "AlCl3", "gases_given_off_less_taken_up": {"AlCl3(g)": -0.94, "AlCl(g)": 0.91, "AlHCl2(g)": 0.049, "[AlCl3]2(g)": -0.011}, "left_after_its_purge": {"Cl*": 7.0, "Cu*": 7.0, "cyclo[CCCHCHCH]*": 2.7, "CH*": 0.1, "C*": 0.093}, "change_in_solids": {}}, {"dose": "H2", "gases_given_off_less_taken_up": {"HCl(g)": 1.9, "H2(g)": -1.2, "C2H2(g)": 0.34, "CpH(g)": 0.013}, "left_after_its_purge": {"Cu*": 7.0, "Cl*": 5.2, "cyclo[CCCHCHCH]*": 2.4, "CH*": 0.59, "C*": 0.098}, "change_in_solids": {}}]}, "simulated_window_up_to_400_°C": {"rev-vdW-DF2": "none", "r²SCAN+rVV10": "none", "optB88-vdW": "none", "RPBE": "none", "agreement": "No functional has one.", "rev-vdW-DF2, if every adsorbate crowds every other": "none", "rev-vdW-DF2, if a metal atom can join or leave the film with one halogen, as at a kink": "none", "self-limited growth, without the window's other conditions": {"rev-vdW-DF2": "100 and 400 °C", "r²SCAN+rVV10": "50 to 75 and 375 to 400 °C", "optB88-vdW": "350 to 400 °C", "RPBE": "225 °C"}}}